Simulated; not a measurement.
{"formula": "C12H13ClN2O4", "space_group": "P2_1", "property": "relaxed structure and formation energy", "method": {"name": "r²SCAN+rVV10", "program": "dft", "known_error": "On molecular and organic crystals with hydrogen in our tests, none with a Hubbard U, it put 14 formation energies 0.1 eV per atom below their measured enthalpies, and made volumes 5% too small, on average. Its competing phases and elements may have used any of our builds. Put on one zero, their energies agreed within 0.13 meV per atom in nine of ten, but about one magnetic run in fifty ended in another state."}, "notes": ["The hull is built from a list of measured and predicted phases of these elements, in the same method. Most of those were relaxed by a learned potential and then loosely by DFT, which in a few left the potential's cell as it was.", "The formation energy leaves out zero-point energy, which matters with so much hydrogen, and in our tests those of compounds rich in N–H bonds lay 0.06 to 0.19 eV per atom below their measured enthalpies.", "The cohesive energy is relative to free atoms, and not to free molecules.", "An organic compound can lie far above the hull and still keep, since its bonds change only over high barriers.", "The groups are judged by their atoms' distances, and leave out bonds to metals.", "A label such as C1 counts that element's sites, in the structure's order.", "The formation energy is relative to graphite, H₂ molecules, O₂ molecules, N₂ molecules and Cl₂ molecules.", "Our list of phases has no other structure of this formula, so none was compared.", "In a crystal of molecules, the gap in r²SCAN+rVV10 was typically 35 to 45% narrower than by G₀W₀ in our tests."], "structure": {"cell": {"a": 4.446, "b": 16.915, "c": 8.279, "beta": 95.97}, "sites": [["C", "2a", 0.0207, 0, 0.0017], ["C", "2a", 0.0219, 0.3958, 0.1859], ["C", "2a", 0.0202, 0.1812, 0.6622], ["C", "2a", 0.0474, 0.1163, 0.5577], ["C", "2a", 0.1358, 0.6129, 0.5896], ["C", "2a", 0.1856, 0.7413, 0.3838], ["C", "2a", 0.2052, 0.8551, 0.901], ["C", "2a", 0.2489, 0.9627, 0.095], ["C", "2a", 0.2727, 0.0529, 0.6013], ["C", "2a", 0.3402, 0.6727, 0.6318], ["C", "2a", 0.3513, 0.8878, 0.0461], ["C", "2a", 0.367, 0.7373, 0.5298], ["H", "2a", 0.0653, 0.5575, 0.968], ["H", "2a", 0.053, 0.4402, 0.5421], ["H", "2a", 0.1134, 0.563, 0.6693], ["H", "2a", 0.136, 0.3744, 0.2994], ["H", "2a", 0.2036, 0.7911, 0.3034], ["H", "2a", 0.2721, 0.7978, 0.8593], ["H", "2a", 0.288, 0.498, 0.2017], ["H", "2a", 0.3293, 0.1392, 0.8068], ["H", "2a", 0.3486, 0.9901, 0.2061], ["H", "2a", 0.3373, 0.3726, 0.7559], ["H", "2a", 0.4018, 0.4427, 0.526], ["H", "2a", 0.3666, 0.2943, 0.894], ["H", "2a", 0.53, 0.7837, 0.5623], ["O", "2a", 0.1892, 0.1863, 0.8063], ["O", "2a", 0.239, 0.409, 0.56], ["O", "2a", 0.2834, 0.9941, 0.509], ["O", "2a", 0.4457, 0.062, 0.7328], ["N", "2a", 0.1116, 0.4671, 0.1361], ["N", "2a", 0.4231, 0.3504, 0.867], ["Cl", "2a", 0.4326, 0.1678, 0.1829]], "relaxed_in": "r²SCAN+rVV10", "before_relaxation": {"source": "a measured one from the Crystallography Open Database", "space_group": "P2_1", "cell": {"a": 4.457, "b": 17.317, "c": 8.484, "beta": 97.33}, "sites": [["C", "2a", 0.0256, 0, 0.0059], ["C", "2a", 0.0292, 0.3973, 0.1733], ["C", "2a", 0.0349, 0.1831, 0.657], ["C", "2a", 0.0629, 0.1191, 0.5576], ["C", "2a", 0.119, 0.6164, 0.589], ["C", "2a", 0.1656, 0.7417, 0.3911], ["C", "2a", 0.1888, 0.8562, 0.9152], ["C", "2a", 0.2486, 0.9631, 0.1003], ["C", "2a", 0.2829, 0.0562, 0.6057], ["C", "2a", 0.3199, 0.6743, 0.6352], ["C", "2a", 0.3398, 0.8893, 0.0575], ["C", "2a", 0.3451, 0.7378, 0.5362], ["H", "2a", 0.0343, 0.55, 0.9645], ["H", "2a", 0.0765, 0.4356, 0.5358], ["H", "2a", 0.1031, 0.5737, 0.6577], ["H", "2a", 0.1256, 0.3759, 0.2698], ["H", "2a", 0.1804, 0.7851, 0.324], ["H", "2a", 0.2406, 0.8059, 0.883], ["H", "2a", 0.2597, 0.4932, 0.1866], ["H", "2a", 0.3246, 0.1512, 0.8169], ["H", "2a", 0.3424, 0.987, 0.1947], ["H", "2a", 0.3455, 0.372, 0.7657], ["H", "2a", 0.379, 0.447, 0.528], ["H", "2a", 0.3837, 0.3046, 0.8821], ["H", "2a", 0.4846, 0.778, 0.5685], ["O", "2a", 0.2068, 0.1891, 0.8033], ["O", "2a", 0.239, 0.4116, 0.5511], ["O", "2a", 0.2911, 0.9981, 0.5163], ["O", "2a", 0.4543, 0.0643, 0.7371], ["N", "2a", 0.1137, 0.4682, 0.1283], ["N", "2a", 0.4374, 0.3509, 0.8531], ["Cl", "2a", 0.4559, 0.1699, 0.1809]]}}, "values": {"formation_energy_eV_per_atom": -0.361, "energy_above_hull_meV_per_atom": 198, "cohesive_energy_eV_per_atom": 4.9, "band_gap_eV": 3.07, "gap_is_direct": false, "least_direct_gap_eV": 3.23, "density_g_per_cm3": 1.53, "volume_Å3_per_atom": 9.68, "magnetic_order": "none", "covalent_groups_of_non_metals_per_formula_unit": {"C5H7N2": 1, "C7H4ClO3": 1, "H2O": 1}, "dimensions_of_bonding": 0, "is_polar": true, "nearest_neighbours_Å": {"H–O": 0.98, "H–N": 1.01, "C–H": 1.08, "C–O": 1.26, "C–N": 1.33, "C–C": 1.36, "C–Cl": 1.75}, "neighbours": {"C1 and C2": "1 H at 1.08 Å, 1 N at 1.35 Å and 1 C at 1.36 Å (N–C–C 121°)", "C3": "1 O at 1.34 Å and 2 C at 1.39 and 1.41 Å", "C4": "3 C (1 at 1.40, 1 at 1.41 and 1 at 1.49 Å)", "C5, C6, C7, C8 and C12": "1 H at 1.08 Å and 2 C at 1.36 to 1.42 Å (C–C–C 119 to 121°)", "C9": "2 O at 1.26 and 1.28 Å (124° apart) and 1 C at 1.49 Å", "C10": "2 C at 1.38 and 1.39 Å (121° apart) and 1 Cl at 1.75 Å", "C11": "1 N at 1.33 Å and 2 C at 1.42 Å", "H1, H3, H4, H5, H6, H9 and H13": "1 C at 1.08 Å", "H2": "1 O at 0.98 Å, facing 1 O at 1.77 Å (O–H···O 175°)", "H7 and H10": "1 N at 1.03 to 1.05 Å, facing 1 O at 1.65 to 1.75 Å (N–H···O 166 to 173°)", "H8 and H11": "1 O at 0.99 to 1.01 Å, facing 1 O at 1.55 to 1.70 Å (O–H···O 153 to 171°)", "H12": "1 N at 1.01 Å, facing 1 O at 2.09 Å (N–H···O 147°)", "O1": "1 H at 1.01 Å and 1 C at 1.34 Å", "O2": "2 H at 0.98 and 0.99 Å (106° apart)", "O3 and O4": "1 C at 1.26 to 1.28 Å", "N1": "1 H at 1.05 Å and 2 C at 1.35 Å (C–N–C 121°)", "N2": "2 H at 1.01 and 1.03 Å (117° apart) and 1 C at 1.33 Å", "Cl": "1 C at 1.75 Å"}, "lowest_mixture_of_other_formulas": [{"formula": "C", "share_of_atoms": 0.359}, {"formula": "(NH4)2CO3·H2O", "space_group": "Pnma", "share_of_atoms": 0.266, "formation_energy_eV_per_atom": -0.855, "structure_is_from": "OQMD"}, {"formula": "H2O", "space_group": "R-3", "share_of_atoms": 0.188, "formation_energy_eV_per_atom": -1.067, "structure_is_from": "the Materials Project"}, {"formula": "NH4Cl", "space_group": "P-43m", "share_of_atoms": 0.188, "formation_energy_eV_per_atom": -0.706, "structure_is_from": "the Materials Project"}], "energy_above_that_mixture_meV_per_atom": 198}, "measured": ["Measured at 120 K: a = 4.457 Å, b = 17.317 Å, c = 8.484 Å and β = 97.33° (Montis and Hursthouse, CrystEngComm, 2012; COD 7214838). The relaxed volume is 4.7% smaller. In the measured cell, the relaxed fractional coordinates put every atom but H within 0.15 Å of its measured place, and every H within 0.29 Å. A measured place of H is often rough, above all where it was found with X-rays, which hardly see H and put it too near the atom that it is bonded to."], "notes_on_the_results": {"notes": ["DFT reaches this structure both by itself and after a learned potential has taken the relaxation's first steps. No distortion of lower symmetry was looked for, except any that an order of spins or orbitals brings, so the crystal may be unstable against one.", "The strongest bonds, judged by their lengths, form separate C₇H₄O₃Cl, C₅H₇N₂ and H₂O groups, and the shortest contact between those is H–O at 1.65 Å. Between atoms other than H it is O–O at 2.68 Å.", "No moments survive from a start with parallel spins.", "The band gap is indirect, from the zone-boundary point k = (0.5, 0, −0.5) to the zone-boundary point k = (0, 0, 0.5). The least direct gap lies at the zone-boundary point k = (0.5, 0, −0.5). Here k is in the reciprocal axes of the conventional cell."]}, "run_times": {"relaxation_and_ground_state": ["The learned potential PET-MAD, first guess at the structure, which DFT may not use (64 atoms): 44 s on 4 vCPUs (AMD EPYC).", "r²SCAN+rVV10 single point, 2 runs (64 atoms, spin-polarised): 17 s (16 k-points) and 19 s (18 k-points) on 16 vCPUs (AMD EPYC).", "r²SCAN+rVV10 relaxation, 4 runs (64 atoms): from 11 s (10 k-points, 3 steps) to 82 s (18 k-points, 14 steps) on 16 vCPUs, summing to 2.4 min.", "r²SCAN+rVV10 single point with band energies, 3 runs (64 atoms, 16 k-points): from 19 s (bands at 31 k-points) to 23 s (bands at 10 k-points) on 16 vCPUs, summing to 63 s.", "Together these used 68 vCPU-minutes."]}}